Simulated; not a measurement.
{"formula": "Cs2CuNbSe4", "space_group": "Fddd", "property": "large polarons", "method": {"name": "r²SCAN+rVV10, by Fröhlich's model and Feynman's solution of it, from the band masses, the Born charges and the vibrations at Γ, with the response to a field in r²SCAN", "program": "dft", "known_error": "In our tests on six simple semiconductors and halides, the electrons' coupling lay within 20% of the value that follows from measurements in five (listed by Devreese, arXiv:cond-mat/0004497) and was half of it in CuCl (whose measured phonon we took from memory), and holes, edges of d or f bands and compounds of Pb, Bi or Po weren't tested."}, "notes": ["Spin–orbit coupling is left out. Where an edge is made of the levels of Se, other than s levels, it can change that carrier's mass severalfold, and the other values change with the mass.", "Masses are in electron masses, at the polar phonons' energy from each band edge, and α is the Fröhlich coupling. The model leaves out short-range forces, which can trap a carrier whatever its α.", "Here k is in the reciprocal vectors of the cell that is given.", "The remaining notes are on the crystal's structure and ground state.", "r²SCAN+rVV10 puts Cu's and Ag's filled d levels too high, so such a compound's gap is typically 0.6 to 1.1 eV too narrow, and can close."], "caution": "Some of these results are doubtful; see the notes after them.", "values": {"electron_frohlich_coupling": 4.37, "electron_polaron_binding_meV": 60, "electron_polaron_mass_m_e": 7.8, "hole_frohlich_coupling": null, "hole_polaron_binding_meV": null, "hole_polaron_mass_m_e": null, "mean_longitudinal_polar_phonon_meV": 13}, "structure": {"origin_choice": 2, "cell": {"a": 5.773, "b": 14.454, "c": 25.259}, "sites": [["Cs", "16g", 0.125, 0.125, 0.4461], ["Cu", "8a", 0.125, 0.125, 0.125], ["Nb", "8b", 0.125, 0.125, 0.625], ["Se", "32h", 0.1219, 0.2796, 0.9295]], "relaxed_in": "r²SCAN+rVV10", "starting_structure": "a measured one from the Crystallography Open Database"}, "ground_state": {"method": "r²SCAN+rVV10", "program": "dft", "energy_above_hull_meV_per_atom": 0, "magnetic_order": "none"}, "notes_on_the_results": {"notes": ["ε∞ is 4.59 and ε₀ is 6.77, and 1/ε∞ − 1/ε₀, as a mean over directions, is 0.0719. The longitudinal polar modes that screen most lie between 9 and 41 meV. One mean stands for them only roughly.", "Electrons, at Γ: the conductivity mass is 2.4, and α uses ⟨√m⟩² = 2.9. Summed over the polar modes, α is 4.37, and with a mean phonon of 13 meV the length √(ħ/2mω) is 10.0 Å. The polaron is bound by 59.9 meV, and its mass is 7.8. With the band's anisotropy, the coupling adds to the polaron's mass, to first order, as α = 4.90 would in a round band. By direction and band, the masses run from about 1.2 to 6.6 or more, so one mass stands for them only roughly. The band is no ellipsoid, and by a rough estimate its warping could change the polaron's mass by a tenth to a fifth.", "Holes, at a point near k = (0.57, 0.08, 0.08): the conductivity mass is 2.1, and α uses ⟨√m⟩² = 2.6. Summed over the polar modes, α is 4.20, and with a mean phonon of 13 meV the length √(ħ/2mω) is 10.7 Å. The polaron is bound by 56.8 meV, and its mass is 8.0. With the band's anisotropy, the coupling adds to the polaron's mass, to first order, as α = 5.48 would in a round band. By direction and band, the masses run from about 0.76 to 19 or more, so one mass stands for them only roughly. The conductivity mass and the polaron's mass are unsure, since they depend on how the band is interpolated and averaged between the calculated directions. The band is no ellipsoid, and by a rough estimate its warping could change the polaron's mass by over a fifth. None of these numbers for the holes counts as a value, since in r²SCAN+rVV10 another valley, or a flat stretch of the band, lies within 0.05 eV of their edge, and the model leaves that out.", "Each band within 0.12 eV of an edge is calculated out to 0.4 Å⁻¹ from it, and interpolated smoothly between the calculated directions. The conductivity mass is from the carriers' mean squared speed in those bands, by Boltzmann's weights. Their kT is set to two fifths of the phonons' energy, so that a parabolic band's current would be carried at that energy.", "For the coupling and the range of masses, a band is taken as a parabola in each direction, which understates α and the polaron's mass where it flattens further out. Where it doesn't reach the phonons' energy, the parabola is fitted where it comes nearest to that, and is rough. In the coupling, a split-off band counts by its Boltzmann factor at 300 K, or is left out if it's over 0.04 eV away and flat in some direction. A polaron's mass is the conductivity mass times the factor that Feynman's whole solution gives for the ellipsoid that best fits its band.", "The lowest vibration at Γ, at 16 cm⁻¹, is too near zero to tell whether the crystal would distort."]}, "run_times": {"this_property": ["r²SCAN+rVV10 finite-difference Γ-point phonons with their ground state (16 atoms, 45 k-points): 2.5 min on 16 vCPUs (AMD EPYC).", "r²SCAN DFPT permittivity and Born charges with their ground state (16 atoms, 45 k-points, further k-points of its own for the field's response): 34 s on 16 vCPUs (AMD EPYC).", "r²SCAN+rVV10 single point with band energies, 2 runs (16 atoms, 20 k-points): 18 s (bands at 56 k-points) and 59 s (bands at 393 k-points) on 16 vCPUs (AMD EPYC).", "r²SCAN+rVV10 single point with band energies (16 atoms, 20 k-points, bands at 1 k-point): 11 s on 4 vCPUs (AMD EPYC).", "Together these used 70 vCPU-minutes."]}}